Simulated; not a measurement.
{"formula": "CaP5", "space_group": "P2_1/m", "property": "plasma frequency and Fermi velocity", "method": {"name": "r²SCAN", "program": "The DFT code and BoltzTraP2 26.3.1", "known_error": "In our tests on 28 metals, its plasma frequencies missed the measured ones by 13% in the median and were mostly too high, most of all in the magnets Fe and FeSn, at 1.7 and 2.6 times the measured."}, "notes": ["BoltzTraP2 interpolated the bands from 658 irreducible k-points. The sums over the Fermi surface are at 300 K, without spin–orbit coupling. The plasma frequency is Drude's, unscreened. All electrons are taken to have one mean free path λ, which isn't calculated. Correlations that make electrons heavier are left out."], "caution": "The crystal's structure or ground state is in some doubt; see the notes after the results.", "values": {"plasma_frequency_eV": 2.16, "rms_fermi_velocity_1e5_m_per_s": 3.67, "resistivity_times_mean_free_path_1e-16_ohm_m2": 40.1, "lowest_plasma_frequency_eV": 0.93, "highest_plasma_frequency_eV": 2.91, "resistivity_times_mean_free_path_along_best_axis_1e-16_ohm_m2": 22.2, "resistivity_times_mean_free_path_along_worst_axis_1e-16_ohm_m2": 158}, "structure": {"cell": {"a": 4.832, "b": 9.686, "c": 5.487, "beta": 104.74}, "sites": [["Ca", "2e", 0.0576, 0.25, 0.3743], ["P", "2e", 0.2835, 0.25, 0.9213], ["P", "4f", 0.3144, 0.5578, 0.4095], ["P", "4f", 0.3786, 0.5922, 0.0306]], "relaxed_in": "r²SCAN", "starting_structure": "a calculated one from the Alexandria database"}, "ground_state": {"method": "r²SCAN", "program": "dft", "energy_above_hull_meV_per_atom": 61, "magnetic_order": "none"}, "notes_on_the_results": {"notes": ["The plasma frequency is 2.91 eV along a, 2.16 along b and 0.93 normal to the ab plane, with a root mean square of 2.16. On their own k-mesh, these sums have 0.27 states per eV and atom at the Fermi level.", "The resistivity times λ is 22.2 × 10⁻¹⁶ Ω m² along a, 42.8 along b and 158 normal to the ab plane, with a harmonic mean of 40.1.", "The remaining notes are on the crystal's structure and ground state.", "Another structure of this formula, one built by analogy with a form of YbP₅, in space group P2_1, lies 16 meV per atom below the crystal."]}, "run_times": {"this_property": ["r²SCAN single point with band energies, 5 runs (12 atoms, 168 k-points): from 8 s (bands at 106 k-points) to 20 s (bands at 658 k-points) on 16 vCPUs (AMD EPYC), summing to 66 s.", "BoltzTraP2, band interpolation and Boltzmann transport, 3 runs (12 atoms, 2 bands): from 2 s (106 irreducible k-points) to 4 s (658 irreducible k-points) on 4 vCPUs (Intel Xeon), summing to 8 s.", "Together these used 18 vCPU-minutes."]}}